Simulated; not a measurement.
{"formula": "V4GaAl4", "space_group": "I4/mmm", "property": "magnetic moments under pressure", "method": {"name": "r²SCAN, from cells of slightly less and more volume with the shape and atoms relaxed, at 0 K", "program": "dft", "known_error": "In our tests of r²SCAN on three strongly magnetic metals, the net moment's fall with pressure was within 12% of the measured one in two of them, but three times too small in YFe₂, and in 29 crystals whose d ln m/d ln V was 1 or more, another meta-GGA found no magnetic order in half, and typically differed by a factor of two in the rest."}, "notes": ["r²SCAN can give V, Cr or Mn moments that are too large, or that the real metal lacks, and may then make it far too soft. In one test, on ten metals in which a third or more of the atoms were of those elements and had at least 1 μB, three bulk moduli were 24 to 43% below the measured ones, and the rest within 18%.", "The remaining notes are on the crystal's structure and ground state.", "r²SCAN's large moments on V made several metals' volumes over 5% too large in our tests."], "caution": "The crystal's structure or ground state is in some doubt; see the notes after the results.", "structure": {"cell": {"a": 8.51, "c": 3.649}, "sites": [["V", "8i", 0.3244, 0, 0], ["Ga", "2a", 0, 0, 0], ["Al", "8h", 0.3313, 0.3313, 0]], "relaxed_in": "r²SCAN", "starting_structure": "a calculated one from the Alexandria database"}, "values": {"log_moment_slope_with_log_volume": 2.37, "hydrostatic_bulk_modulus_GPa": 110}, "ground_state": {"method": "r²SCAN", "program": "dft", "energy_above_hull_meV_per_atom": 105, "magnetic_order": "antiferromagnetic"}, "notes_on_the_results": {"notes": ["With 2% less and more volume (steps of 0.02 in ln V), and the shape and atoms relaxed, in the same magnetic order, the pressure changes by +2.27 and −2.11 GPa, which is a bulk modulus of 110 GPa. Each 1% of volume changes a by 0.32% and c by 0.36%.", "The integral of the spin density's size, which is 0.93 μB per atom, changes by −4.97% when squeezed and by +4.50% when stretched, so d ln m/d ln V is 2.37.", "The remaining notes are on the crystal's structure and ground state.", "Only some starts reach its moments, and DFT often gives such a metal moments that the real one lacks, so this one's may not be real."]}, "run_times": {"this_property": ["r²SCAN relaxation in a fixed cell, 5 runs (9 atoms, 648 k-points, spin-polarised): from 23 s (1 step) to 30 s (3 steps) on 16 vCPUs (Intel Xeon), summing to 2.2 min."]}}